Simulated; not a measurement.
{"formula": "HfO2", "space_group": "Pbca", "property": "core-level shift in X-ray photoemission", "of": {"line": "O 1s", "reference": "IrO₂, in space group 136"}, "method": {"name": "r²SCAN without spin–orbit coupling, with a core electron taken out of one atom in a supercell of 96 atoms, and the valence electrons relaxed (ΔSCF). Our own script subtracts the reference crystal's result", "program": "VASP 6.6.1, with our DFT code and pydefect 0.10.1 for a charged supercell's images", "known_error": "In our tests on 16 lines of oxides with a gap, 11 shifts were 0.4 to 1.5 eV above the measured ones, by 1.1 on average, and the others, which were Ti's and those of the narrow-gap Bi₂O₂Se, were up to 0.8 below them."}, "notes": ["The hole leaves the supercell charged. The screening part includes a correction of +0.43 eV for its periodic images, with the electrons' permittivity of 4.6 to 4.8 that our DFT code gives in r²SCAN.", "Counted from the valence band's top, as the known error's measurements of such crystals are too, a shift tells as much of that top as of the atom's charge. Counted from the Fermi level, as most spectra are, the line would lie higher by up to that top's real distance from the conduction band. The top is r²SCAN's, whose error differs between kinds of state, so a small shift between two crystals with unlike tops may be the functional's.", "The sites of O are numbered as the structure lists them, and a value without a site is the mean over its atoms.", "A positive shift is a higher binding energy than the reference's. The initial-state part is from the level's depth in the ground state, and the screening part is positive where the hole is screened less well than in the reference. Satellites, vibrations and surfaces are left out.", "The level's depth is from the crystal's own cell, and the screening part from two runs of the supercell with the same settings, with the hole and without. There the hole's atom is a species of its own, and the others may have softer PAW files.", "The reference was calculated at its measured structure.", "The remaining notes are on the crystal's structure and ground state.", "The measured crystal that matches it was made under high pressure, and may be only metastable at normal pressure.", "A real form can lie above another if it is made at high pressure or temperature. DFT can also misrank two forms, as r²SCAN puts rutile above anatase, and hcp Co above bcc.", "The gap in r²SCAN is typically 20 to 30% too narrow, by our tests."], "structure": {"cell": {"a": 5.063, "b": 10.012, "c": 5.23}, "sites": [["Hf", "8c", 0.2453, 0.1155, 0.0351], ["O", "8c", 0.0023, 0.0229, 0.7385], ["O", "8c", 0.1275, 0.7102, 0.3742]], "relaxed_in": "r²SCAN", "starting_structure": "a measured one from the Crystallography Open Database"}, "values": {"binding_energy_from_the_valence_band_top_eV": 527.94, "binding_energy_shift_eV": -2.06, "initial_state_part_eV": -3.71, "screening_part_eV": 1.65, "binding_energy_from_the_valence_band_top_by_site_eV": {"O1": 528.16, "O2": 527.72}, "binding_energy_shift_by_site_eV": {"O1": -1.84, "O2": -2.28}, "initial_state_part_by_site_eV": {"O1": -3.52, "O2": -3.91}, "screening_part_by_site_eV": {"O1": 1.68, "O2": 1.63}, "counted_from": "the valence band's top", "reference_counted_from": "the Fermi level"}, "ground_state": {"method": "r²SCAN", "program": "our DFT code", "energy_above_hull_meV_per_atom": 15, "magnetic_order": "none"}, "notes_on_the_results": {"notes": ["The remaining notes are on the crystal's structure and ground state.", "The crystal lies 15 meV per atom above another structure of this formula, a measured one (COD 1528988) in space group P2_1/c."]}, "run_times": {"this_property": ["Our DFT code, r²SCAN DFPT permittivity and Born charges with their ground state (24 atoms, 48 k-points, further k-points of its own for the field's response): 28 s on 16 vCPUs (AMD EPYC).", "pydefect, image-charge correction: 2 s on 4 vCPUs (AMD EPYC).", "Its runs, timed or not, include those on its reference."]}}